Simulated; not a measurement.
{"formula": "LiNb(PO4)2", "space_group": "C2/m", "property": "effective masses", "method": {"name": "r²SCAN without spin–orbit coupling or phonons, as the bare bands' conductivity masses, averaged over each edge's carriers at 300 K", "program": "The DFT code and BoltzTraP2 26.3.1", "known_error": "We have no test on bands as narrow as its holes', whose masses depend strongly on the functional, and whose real carriers often hop as small polarons, while in our tests the electrons' masses of 12 semiconductors were 8% off HSE06's."}, "notes": ["A carrier's mass is the harmonic mean over directions.", "The distance to the next band is the least at one k-point, among the states within 0.1 eV of the edge.", "Values are capped at 50 mₑ. A heavier mass is only rough, and the interpolation's noise can make it far too light.", "Coordinates of k are in the reciprocal axes of the conventional cell.", "The remaining notes are on the crystal's structure and ground state.", "In a wide-gap oxide of Ti, V, Nb, Ta, Mo or W, the gap in r²SCAN is typically 0 to 15% below the measured edge of absorption, by our tests."], "structure": {"cell": {"a": 8.688, "b": 5.276, "c": 9.185, "beta": 107.2}, "sites": [["Li", "2a", 0, 0, 0], ["Nb", "2c", 0, 0, 0.5], ["P", "4i", 0.2879, 0, 0.3099], ["O", "4i", 0.1864, 0, 0.4242], ["O", "4i", 0.1862, 0, 0.1492], ["O", "8j", 0.1008, 0.2647, 0.6501]], "relaxed_in": "r²SCAN", "starting_structure": "a calculated one from the Alexandria database"}, "values": {"electron_mass_mₑ": 1.8, "electron_masses_by_direction_mₑ": {"along b": 0.74, "along a": 2.9, "normal to the ab plane": "over 50"}, "electron_density_of_states_mass_mₑ": 3.0, "effective_density_of_conduction_states_at_300_K_per_cm3": 1.3e+20, "conduction_bottom_at": "Γ", "distance_to_the_next_conduction_band_eV": 0.12, "hole_mass_mₑ": 4.2, "hole_masses_by_direction_mₑ": {"along b": 1.8, "at 2° from [101]": 7.8, "at 2° from [10−1]": 38}, "hole_density_of_states_mass_mₑ": 5.8, "effective_density_of_valence_states_at_300_K_per_cm3": 3.5e+20, "valence_top_at": "zone-boundary point k = (1, 0, 0)", "distance_to_the_next_valence_band_eV": 0.21}, "ground_state": {"method": "r²SCAN", "program": "dft", "energy_above_hull_meV_per_atom": 46, "magnetic_order": "none"}, "notes_on_the_results": {"notes": ["Electrons, whose edge lies at Γ: 0.74 mₑ along b, 2.85 along a and 110 normal to the ab plane, with a harmonic mean of 1.75. Their density-of-states mass, with all bands and valleys, is 3.02 mₑ. At the edge's own wavevector, the next band lies 0.18 eV higher. Among the states within 0.1 eV of the edge, that vertical distance falls to about 0.12 eV."]}, "run_times": {"this_property": ["r²SCAN single point with band energies, 5 runs (12 atoms, 63 k-points): from 10 s (bands at 78 k-points) to 22 s (bands at 320 k-points) on 16 vCPUs (Intel Xeon), summing to 75 s.", "BoltzTraP2, band interpolation and Boltzmann transport (12 atoms, 7 bands, 584 irreducible k-points): 5 s on 4 vCPUs (AMD EPYC).", "Together these used 20 vCPU-minutes."]}}